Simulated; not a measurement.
{"formula": "Rh3Zn8", "space_group": "C2/m", "property": "plasma frequency and Fermi velocity", "method": {"name": "r²SCAN", "program": "The DFT code and BoltzTraP2 26.3.1", "known_error": "In our tests on 28 metals, its plasma frequencies missed the measured ones by 13% in the median and were mostly too high, most of all in the magnets Fe and FeSn, at 1.7 and 2.6 times the measured."}, "notes": ["BoltzTraP2 interpolated the bands from 1129 irreducible k-points. The sums over the Fermi surface are at 300 K, without spin–orbit coupling. The plasma frequency is Drude's, unscreened. All electrons are taken to have one mean free path λ, which isn't calculated. Correlations that make electrons heavier are left out."], "values": {"plasma_frequency_eV": 4.94, "rms_fermi_velocity_1e5_m_per_s": 5.89, "resistivity_times_mean_free_path_1e-16_ohm_m2": 12.4, "lowest_plasma_frequency_eV": 3.84, "highest_plasma_frequency_eV": 5.42, "resistivity_times_mean_free_path_along_best_axis_1e-16_ohm_m2": 10.3, "resistivity_times_mean_free_path_along_worst_axis_1e-16_ohm_m2": 20.0}, "structure": {"cell": {"a": 8.702, "b": 3.625, "c": 9.654, "beta": 102.58}, "sites": [["Rh", "2a", 0, 0, 0], ["Rh", "4i", 0.0893, 0, 0.6478], ["Zn", "4i", 0.1851, 0, 0.2737], ["Zn", "4i", 0.2714, 0, 0.9092], ["Zn", "4i", 0.3649, 0, 0.54], ["Zn", "4i", 0.4567, 0, 0.1776]], "relaxed_in": "r²SCAN", "starting_structure": "a calculated one from the Alexandria database"}, "ground_state": {"method": "r²SCAN", "program": "dft", "energy_above_hull_meV_per_atom": 48, "magnetic_order": "none"}, "notes_on_the_results": {"notes": ["The plasma frequency is 5.42 eV at 4° from a, 5.40 along b and 3.84 at 4° from the normal to the ab plane, with a root mean square of 4.94. On their own k-mesh, these sums have 0.36 states per eV and atom at the Fermi level.", "The resistivity times λ is 10.3 × 10⁻¹⁶ Ω m² at 4° from a, 10.5 along b and 20.0 at 4° from the normal to the ab plane, with a harmonic mean of 12.4."]}, "run_times": {"this_property": ["r²SCAN single point with band energies, 5 runs (11 atoms, 384 k-points): from 12 s (bands at 148 k-points) to 27 s (bands at 1,129 k-points) on 16 vCPUs (AMD EPYC), summing to 93 s.", "BoltzTraP2, band interpolation and Boltzmann transport, 3 runs (11 atoms, 6 bands): from 6 s (148 irreducible k-points) to 10 s (1,129 irreducible k-points) on 4 vCPUs (Intel Xeon), summing to 22 s.", "Together these used 26 vCPU-minutes."]}}